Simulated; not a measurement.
{"fragment": "MoBr4", "formula": "MoBr4", "covered_by": "CH3*, 10 in the cell, or 7.4 a nm²", "face": "Mo₃Si(110)", "about": "Part of a network of reactions for the thermal atomic layer deposition of Mo3Si on itself. The slab was cut from the crystal at rev-vdW-DF2's lattice (a = 4.891 Å), and is 6.7 Å thick, with its lowest 44% of atoms held and Si outermost. In rev-vdW-DF2 it had the lowest surface energy of 15 endings of 5 low-index faces that aren't polar, each in its smallest cell, at chemical potentials midway between those of the film's equilibria with its two neighbouring solids. In rev-vdW-DF2's tests of this slab with Cl, CO and an adatom, a finer k-mesh than the energies' moved an energy of adsorption by up to 0.008 eV (0.5%), a wider cell (where the site was the same) by 0.005 eV (0.3%), and more held layers by 0.05 eV (3.1%), where the percentages are of those energies' mean size.", "method": "Plane-wave PAW DFT in our DFT code. rev-vdW-DF2 made the structures and vibrations, from starts that learned potentials proposed, and r²SCAN+rVV10, optB88-vdW and RPBE are single points on those structures. optB88-vdW is close kin to rev-vdW-DF2, so their agreement shows little. RPBE has no dispersion, so it binds large fragments too weakly, to the slab and to each other. A star marks what is adsorbed. Energies are electronic, with no zero-point energy unless they say so. PET-MAD ran with D3 dispersion. The slab is Mo48Si24, with its lowest 32 atoms held, in a cell of 1.35 nm² by 27.5 Å, with a dipole correction. Its k-mesh is 2×2 shifted for structures and 3×3 shifted for energies, which are extrapolated from a Gaussian smearing of 0.2 eV. Each energy had a search for lower electronic states. rev-vdW-DF2's also tested for a magnet, and the other methods have spin only where it found one. In a bond or a structure the slab's atoms are marked (s) and the layer's (l), and z is from the slab's highest atom under the layer alone. Atoms count as bonded within 1.22 times the sum of their covalent radii plus 0.1 Å, and hollows of different stacking aren't told apart. Wavenumbers are with the slab held still, so by the reduced mass the stretch of a bond to one of its atoms is too low, by up to about half where that atom is much the lighter. The layer is held still too, so the stretch of a heavy atom's bond to one of its light atoms can be several times too low. The layer's copies are spectators, and whatever the equation names is added to them. Every structure has that same count, which stay whole on the slab but are arranged anew, and its energy is taken against the layer alone, as its own search arranged it, which needn't be the lowest way. What is added can squeeze the spectators into the rest of a small cell, which can cost more than on a wide face at this coverage. Only a metal atom that is added, bare or in a complex, may bond to spectators, and not if one of its ligands is their like. Any other bond to one counts as another species, and so as another step. Whether such a layer would form, or last at a process's temperature, isn't tested here.", "the_layer_alone_in_rev-vdW-DF2": {"copies_by_their_bonds": {"C to 1 Si": 8, "C to 1 Mo": 2}}, "known_errors": ["Against 9 binding energies of H, O and small molecules on Ru, Rh and Ir, derived from measurements, the mean absolute error was 0.33 eV (29% of the mean size) in rev-vdW-DF2, 0.49 (43%) in r²SCAN+rVV10, 0.33 (29%) in optB88-vdW and 0.29 (25%) in RPBE. In rev-vdW-DF2, all of them were too strong. RPBE's error is mostly that of NH₃ and two alkanes, which it binds too weakly or not at all. In rev-vdW-DF2, 7 differences between them of over 0.2 eV (0.61 on average) were 25% off, and 100% had the right sign. So rev-vdW-DF2 missed our pass mark (0.2 eV and 25%, with differences under 50% off and 85% right in sign). Trends between faces are barely tested. No measured case had a halogen, a precursor or a large ligand, or was on Mo or a compound.", "In all 26 whole reactions that were checked against tabulated enthalpies (of metal halides, carbonyls and RuO₄), all four methods put the way from the gaseous precursor to the film too far uphill, by a mean 1.6 to 1.9 eV a molecule (47% to 57% of the mean size). Their spread doesn't show this error, and how it's shared among the steps is unknown.", "That check is of clean faces. Among spectators only two values were checked, water's binding among O on Ru and CO's barrier to burning among O on Rh (with 0.44 of a layer, against the measured 0.5), and the mean absolute error was 0.18 eV (20% of the mean size) in rev-vdW-DF2, 0.33 (37%) in r²SCAN+rVV10, 0.18 (21%) in optB88-vdW and 0.27 (30%) in RPBE. These are too few for a pass.", "A lower arrangement may exist. A fragment that is no step's reactant has seldom had such a start.", "Of 161 random states and tops on covered faces, a search twice as long from another seed found one lower by over 0.1 eV for 29 (18%), by 1.12 eV at most, and only a higher one for 25. It found one for 1 of the 2 that had none.", "In 14 random cases with no spin in the narrower cells, VASP's r²SCAN+rVV10 gave the saddles' heights over their two ends within 0.008 eV of this program's on average (1.0% of their mean size), and 0.04 eV at worst."], "search": "The learned potential PET-MAD relaxed 56 starts, and then 32 changes to the lowest. The starts brought the free molecule down onto the layer or into a hole in it, or took its poses from the clean face, so a lower form may lie behind a barrier. Some were set aside, as two spectators came within bonding distance (1 start); it broke up (1 start). Another learned potential relaxed the lowest again. DFT relaxed 5 of the proposed structures.", "reaction": "MoBr4(g) → MoBr4*", "its_energy_eV": {"covered": {"rev-vdW-DF2": -0.45, "r²SCAN+rVV10": -0.52, "optB88-vdW": -0.61, "RPBE": 0.21, "range": "0.82 eV, 183% of their mean size (0.16 eV without RPBE)", "signs": "differ, but only by RPBE's"}, "clean": {"rev-vdW-DF2": -3.6, "r²SCAN+rVV10": -3.33, "optB88-vdW": -3.52, "RPBE": -1.73}}, "rise_from_the_clean_face_eV": {"rev-vdW-DF2": 3.16, "r²SCAN+rVV10": 2.8, "optB88-vdW": 2.91, "RPBE": 1.94, "range": "1.22 eV, 45% of their mean size (0.36 eV without RPBE)", "signs": "agree"}, "in_rev-vdW-DF2": {"bonded": "it lies clear of the slab", "bonded_on_the_clean_face": "Mo to 3 Mo and 1 Si; Br to 1 Mo (×2); Br to 1 Si (×2)", "bonds_to_the_slab_Å": "none, and the nearest contact is 5.06 Å", "own_bonds_Å": {"Mo1–Br2": 2.39, "Mo1–Br3": 2.4, "Mo1–Br4": 2.4, "Mo1–Br5": 2.4}, "bader_charge_e": -0.12, "bader_charges_e": {"Mo1": 1.42, "Br2": -0.38, "Br3": -0.39, "Br4": -0.39, "Br5": -0.38}, "work_function_eV": {"the_layer_alone": 4.2, "with_it": 4.6}, "moment_of_the_cell_μB": 2.07, "wavenumbers_cm-1": "8 9 14 18 20 25 38 45 55 58 62 211 293 298 305", "to_the_nearest_spectators_Å": ["Br4–H(l) 2.90", "Br3–H(l) 2.94", "Br3–H(l) 3.36"], "structure_Å": "Mo1 0.00 0.00 5.65; Br2 0.00 0.12 8.04; Br3 -2.00 -1.05 4.85; Br4 1.84 -1.33 4.88; Br5 0.16 2.20 4.73; H(l) 3.26 -1.87 2.40; H(l) -3.58 -0.66 2.40; H(l) -1.99 0.80 2.05"}, "notes": ["MoBr4* is bound differently on the clean face (Mo to 3 Mo and 1 Si; Br to 1 Mo (×2); Br to 1 Si (×2)), so the two faces' values are of unlike states."], "doubts": ["Some of these results are doubtful; see the notes after them."], "notes_on_the_results": {"doubts": ["On PET-MAD 58 of 112 starts of MoBr4* on the clean face broke up, so it may split as it lands. Its state is only the lowest that stayed whole."]}, "run_times": ["a search for a fragment's layers with the learned potential PET-MAD (168 atoms): 8,028 s on 16 vCPUs (AMD EPYC).", "anneals by molecular dynamics, and relaxations with a learned potential, and not DFT (112 atoms): 88 s on one shared H100.", "relaxations with a learned potential, and not DFT, 2 runs (112 to 117 atoms): 1 s each on one shared H100.", "rev-vdW-DF2 relaxation of a slab in our DFT code, 9 runs (112 to 117 atoms): 105 to 565 s each on 16 vCPUs (AMD EPYC, Intel Xeon).", "rev-vdW-DF2 single point on a slab in our DFT code, with a search for lower electronic states, 5 runs (112 atoms): 89 to 676 s each on 16 vCPUs (AMD EPYC, Intel Xeon).", "a search for a fragment's poses with the learned potential PET-MAD (77 atoms): 1,375 s on 16 vCPUs (AMD EPYC).", "a search for a fragment's poses among spectators with the learned potential PET-MAD (117 atoms): 1,133 s on 16 vCPUs (Intel Xeon).", "r²SCAN+rVV10 single point on a slab in our DFT code, with a search for lower electronic states, 2 runs (112 atoms): 165 to 303 s each on 16 vCPUs (AMD EPYC, Intel Xeon).", "optB88-vdW single point on a slab in our DFT code, with a search for lower electronic states, 2 runs (112 atoms): 75 to 151 s each on 16 vCPUs (AMD EPYC).", "RPBE single point on a slab in our DFT code, with a search for lower electronic states, 2 runs (112 atoms): 93 to 216 s each on 16 vCPUs (Intel Xeon).", "rev-vdW-DF2 single point on a slab in our DFT code, with a search for lower electronic states, 2 runs (117 atoms): 183 to 224 s each on 32 vCPUs (AMD EPYC).", "rev-vdW-DF2 force constants of an adsorbate by finite differences in our DFT code (117 atoms): 1,165 s on 16 vCPUs (AMD EPYC).", "r²SCAN+rVV10 single point on a slab in our DFT code, with a search for lower electronic states, 2 runs (117 atoms): 220 to 499 s each on 32 vCPUs (AMD EPYC, Intel Xeon).", "optB88-vdW single point on a slab in our DFT code, with a search for lower electronic states, 2 runs (117 atoms): 172 to 176 s each on 32 vCPUs (AMD EPYC).", "RPBE single point on a slab in our DFT code, with a search for lower electronic states, 2 runs (117 atoms): 112 to 153 s each on 32 vCPUs (AMD EPYC).", "rev-vdW-DF2 relaxation with a molecule's height held in our DFT code, with the learned potential PET-MAD choosing the steps, 2 runs (117 atoms): 175 to 703 s each on 16 vCPUs (AMD EPYC, Intel Xeon)."]}